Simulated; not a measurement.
{"formula": "MnAl3", "space_group": "I4/mmm", "property": "altermagnetism and spin splitting", "method": {"name": "r²SCAN", "program": "dft", "known_error": "Its classing of a given order agreed with a second analysis for all 137 antiferromagnets in our tests, so it is as sure as the calculated order and structure."}, "notes": ["The remaining notes are on the crystal's structure and ground state.", "r²SCAN can give a metal moments that are too large, or that the real one lacks, and can choose the wrong order."], "values": {"is_altermagnet": false, "largest_spin_moment_within_a_sphere_μB": 2.91}, "structure": {"cell": {"a": 3.827, "c": 7.852}, "sites": [["Mn", "2a", 0, 0, 0], ["Al", "2b", 0, 0, 0.5], ["Al", "4d", 0, 0.5, 0.25]], "relaxed_in": "r²SCAN", "starting_structure": "a calculated one from the Open Quantum Materials Database"}, "ground_state": {"method": "r²SCAN", "program": "dft", "energy_above_hull_meV_per_atom": 4, "magnetic_order": "antiferromagnetic"}, "notes_on_the_results": {"notes": ["In the calculated order, spins are parallel out to 3.83 Å, and opposed in all of the Mn–Mn pairs at 4.77 Å and in none at 5.41 Å. The real crystal's pattern can be another.", "It isn't an altermagnet, since a translation takes one spin's atoms to the other's, which makes the two spins' bands the same at every k-point. None of the orders that were searched is one."]}}